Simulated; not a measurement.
{"formula": "LiTl2ZnCl5", "space_group": "Cmc2_1", "property": "Bader charges", "method": {"name": "r²SCAN+rVV10, with Bader's analysis of the density", "program": "our DFT code", "known_error": "In our tests on over 100 crystals, our DFT code's and VASP's mean charges of an element differed by 0.01 e in the median, and by about 0.3 e at most, in perchlorates, where our DFT code's match a calculation with all the electrons."}, "notes": ["Sites are numbered by element in the order of the structure's list, and are given only where an element's atoms differ by 0.05 e or more.", "A Bader charge is not an oxidation state: in a salt it's usually smaller, and in an alloy it also counts how the atoms share the space.", "Our own script averages the atoms' charges, and gives any maximum of the density on a bond between two like atoms of a non-metal or metalloid to those atoms.", "The values leave out spin–orbit coupling.", "The remaining notes are on the crystal's structure and ground state.", "Without spin–orbit coupling, the gap in r²SCAN+rVV10 of a halide of Tl or Pb is typically about 10% too narrow.", "With spin–orbit coupling a gap in r²SCAN+rVV10 is usually too narrow, so it needn't be nearer the real one than the gap without."], "structure": {"cell": {"a": 3.807, "b": 18.221, "c": 13.13}, "sites": [["Li", "4a", 0, 0.2196, 0], ["Tl", "4a", 0, 0.1279, 0.3506], ["Tl", "4a", 0, 0.1409, 0.7147], ["Zn", "4a", 0, 0.4386, 0.5965], ["Cl", "4a", 0, 0.0398, -0.0001], ["Cl", "4a", 0, 0.294, 0.3837], ["Cl", "4a", 0, 0.3179, 0.6404], ["Cl", "4a", 0, 0.3488, 0.0261], ["Cl", "4a", 0, 0.5023, 0.7419]], "relaxed_in": "r²SCAN+rVV10", "starting_structure": "a calculated one from the Alexandria database"}, "values": {"mean_charges_e": {"Li": 0.91, "Tl": 0.74, "Zn": 1.17, "Cl": -0.71}, "charges_of_unlike_sites_e": {"Cl1": -0.63, "Cl2": -0.81, "Cl3": -0.73, "Cl4": -0.75, "Cl5": -0.66}, "mean_basin_volumes_Å3": {"Li": 3.8, "Tl": 29.3, "Zn": 12.2, "Cl": 30.6}}, "ground_state": {"method": "r²SCAN+rVV10", "program": "our DFT code", "energy_above_hull_meV_per_atom": 29, "magnetic_order": "none"}, "run_times": {"this_property": ["Our DFT code, r²SCAN+rVV10 single point with Bader charges (18 atoms, 80 k-points): 23 s on 16 vCPUs (Intel Xeon)."]}}